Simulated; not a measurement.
{"formula": "YBiO3", "space_group": "Pnma", "property": "point defect", "of": {"defect": "interstitial Y"}, "method": {"name": "r²SCAN supercell at one k-point, searched from several starting structures in PBEsol, corrected for its size, and set against HSE06's band edges", "program": "VASP 6.6.1, with our DFT code for the band edges and the permittivity, and pydefect 0.10.1 for the correction"}, "notes": ["Charges from +3 to −1 were calculated, in a supercell of 80 atoms whose images lie 11.5 Å apart. There, at one mean-value k-point, away from Γ, VASP relaxed twelve defect structures with PBEsol, and then, with r²SCAN, the best at each charge that the defect held. A relaxation stops, often at its first step in the second functional, once it is predicted to gain under 4 meV more in the first or 8 meV in the second, and that gain is counted. One that runs out of steps may have up to 50 meV left. The size correction (after Kumagai and Oba) uses a static permittivity of 22 to 39 by axis.", "The band edges are HSE06's, by our DFT code, 3.9 eV apart. Aligned by the mean electrostatic potential, HSE06's valence-band top lies 0.44 eV below r²SCAN's, and its conduction-band bottom 0.16 eV above r²SCAN's, whose gap is 3.34 eV with the supercell's settings. These values leave out spin–orbit coupling, which narrows the ground state's gap by 0.40 eV. Unless it is said below, a deep level stays put while those edges move, so its depth changes by that edge's shift.", "The remaining notes are on the crystal's structure and ground state.", "With spin–orbit coupling a gap in r²SCAN is usually too narrow, so it needn't be nearer the real one than the gap without."], "caution": "Some of these results are doubtful; see the notes after them.", "values": {"stable_charges": null, "transition_levels": null, "formation_energy_with_fermi_level_at_valence_band_top_eV": null, "formation_energy_with_fermi_level_in_mid_gap_eV": null}, "structure": {"cell": {"a": 6.233, "b": 8.395, "c": 5.755}, "sites": [["Y", "4a", 0, 0, 0], ["Bi", "4c", 0.0302, 0.25, 0.4875], ["O", "4c", 0.4486, 0.25, 0.6484], ["O", "8d", 0.1798, 0.567, 0.6638]], "relaxed_in": "r²SCAN", "starting_structure": "a calculated one from the Alexandria database"}, "ground_state": {"method": "r²SCAN", "program": "our DFT code", "energy_above_hull_meV_per_atom": 53, "magnetic_order": "none"}, "notes_on_the_results": {"notes": ["The defect's levels aren't settled, since at a charge of −1 the whole cell rearranged. Started from the same rearrangement, the perfect supercell gains nothing that matters in PBEsol, so the rearrangement is the defect's own, and reaches too far for this cell.", "The study goes on without counting those runs of the defect, so none of the numbers below is settled. That leaves no calculated state at a charge of −1, though one there may be stable. It may lie far lower, so any formation energy below may be far too high, and any charge beyond those that were calculated is a guess. As the Fermi level rises through the gap, the defect's charge goes from +3 to 0. (+3/0) lies 2.26 eV above the valence-band top and 1.68 eV below the conduction-band bottom. It takes more than one electron at once (negative U), and there the charge +2 lies 0.40 eV higher and +1 lies 0.26 eV higher.", "At a charge of +3, it has 5 O at 2.13 to 2.46 Å, and one Bi atom has moved 1.1 Å away from it. At a charge of 0, with one unpaired electron and 38% of the atoms' spin on one Bi, it has 4 O at 2.17 to 2.25 Å, and one Bi atom has moved 2.0 Å away from it.", "Formation energy, not settled: 5.99 eV with the Fermi level in mid-gap (0.07 eV at the valence-band top and 6.86 eV at the conduction-band bottom), under the conditions of growth that favour the defect most, with a chemical potential, counted from the element at 0 K, of −6.37 eV for Y, in equilibrium with elemental Bi, solid Y₂O₃ from the Materials Project and solid Y₃Bi₅O₁₂ (structure by analogy). Under the conditions that favour it least, it costs 1.66 eV more. These energies put the crystal 53 meV per atom above its competing phases of other formulas, so it is taken as level with them, which narrows the chemical potentials' range or fixes them.", "At a charge of 0 the defect can capture a hole from the valence-band top, which frees 2.00 eV. Its luminescence isn't settled, since its levels aren't, so these numbers are only for information. The atoms then move, by 25.0 amu^½ Å in mass-weighted distance, and give 0.89 eV to phonons, so the emission peaks at 1.11 eV. Of that relaxation, 0.19 eV is the correction for the cell's size, mostly for the ions' polarisation beyond it. The motion and its forces are only those within the cell. By the forces that set off that motion, the phonons' mean energy is 39 meV, and so the Huang–Rhys factor is 23. That makes the band 0.44 eV wide at half its height in the cold, and 0.55 eV at 300 K. The two states' parabolas cross 0.34 eV up, which is the classical barrier to capture without light. Any error in HSE06's gap passes into these energies. This capture is at the level (+1/0), 2.00 eV above the valence-band top and 1.94 eV below the conduction-band bottom. That isn't among the levels above, since the state at a charge of +1 misses being stable by 0.26 eV where it comes nearest. In that state, it has 5 O at 2.14 to 2.32 Å, and one Bi atom has moved 1.2 Å away from it.", "At a charge of +1 and −1 at least one starting structure didn't settle, or rearranged the whole cell, and is left out.", "These further numbers aren't settled. A state at a charge of −1 isn't counted, since the whole cell rearranged. If it is counted, then by r²SCAN's own states, at +3, +2, +1, 0 and −1, (+3/−1) lies 1.79 eV below the conduction-band bottom.", "Each charge's spin was chosen at a k-point that splits degenerate levels, and in PBEsol unless another came close there, so a higher one may be the true one. Only its likeliest places were calculated, so a lower one may have been missed. At a charge of 0 it has pushed one Bi so far that it may have taken that atom's site, and left that atom as the interstitial. The two may then cost less apart. Only the nearest neighbours are listed, so longer bonds may be left out.", "Another form of this crystal is 2 meV per atom lower, so this one may be unstable to a distortion that this supercell can't hold.", "The remaining notes are on the crystal's structure and ground state.", "Without spin–orbit coupling, a wide gap in r²SCAN of an oxide of Bi is typically within about 10% of the measured edge of absorption."], "on_the_method": {"known_error": "This sort of defect wasn't checked systematically, but donors' levels deeper than 0.1 eV were 0.4 eV from measured ones on average, and anion vacancies' 0.6 eV; formation energies were 0.5 eV off for Schottky and Frenkel pairs, nearly all in halides, and a like calculation of neutral oxygen vacancies was 0.8 eV off."}}, "run_times": {"this_property": ["Our DFT code, r²SCAN single point (20 atoms, 36 k-points): 16 s on 4 vCPUs (Intel Xeon).", "Our DFT code, HSE06 single point with band energies (20 atoms, 24 k-points, bands at 3 k-points): 76 s on 16 vCPUs (AMD EPYC).", "Our DFT code, r²SCAN single point with band energies (20 atoms, 64 k-points, bands at 4 k-points): 13 s on 4 vCPUs (AMD EPYC).", "Our DFT code, r²SCAN DFPT Γ-point phonons, permittivity and Born charges with their ground state (20 atoms, 36 k-points, further k-points of its own for the field's response): 62 s on 16 vCPUs (AMD EPYC).", "pydefect, finite-size charge corrections, 18 runs: 2 to 3 s each on 4 vCPUs, summing to 43 s.", "Its runs, timed or not, include those on the perfect crystal, and any on an element, but not those behind its hull of competing phases."]}}